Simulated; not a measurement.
{"formula": "La2Pt2In", "space_group": "Cmmm", "property": "Bader charges", "method": {"name": "r²SCAN, with Bader's analysis of the density", "program": "our DFT code", "known_error": "In our tests on over 100 crystals, our DFT code's and VASP's mean charges of an element differed by 0.01 e in the median, and by about 0.3 e at most, in perchlorates, where our DFT code's match a calculation with all the electrons."}, "notes": ["A Bader charge is not an oxidation state: in a salt it's usually smaller, and in an alloy it also counts how the atoms share the space.", "Our own script averages the atoms' charges, and gives any maximum of the density on a bond between two like atoms of a non-metal or metalloid to those atoms.", "Electrons between the atoms, as in an electride, count as an atom's unless the density has a maximum there.", "The values leave out spin–orbit coupling."], "caution": "The crystal's structure or ground state is in some doubt; see the notes after the results.", "structure": {"cell": {"a": 4.264, "b": 15.328, "c": 3.909}, "sites": [["La", "4i", 0, 0.1366, 0], ["Pt", "4j", 0, 0.3141, 0.5], ["In", "2c", 0.5, 0, 0.5]], "relaxed_in": "r²SCAN", "starting_structure": "a calculated one from the Alexandria database"}, "values": {"mean_charges_e": {"La": 1.52, "Pt": -1.27, "In": -0.49}, "mean_basin_volumes_Å3": {"La": 22.2, "Pt": 25.7, "In": 32.0}}, "ground_state": {"method": "r²SCAN", "program": "our DFT code", "energy_above_hull_meV_per_atom": 36, "magnetic_order": "none"}, "notes_on_the_results": {"notes": ["The remaining notes are on the crystal's structure and ground state.", "Another structure of this formula, one built by analogy with a form of Ce₂Pt₂In, in space group P4/mbm, lies 26 meV per atom below the crystal."]}, "run_times": {"this_property": ["Our DFT code, r²SCAN single point with Bader charges (5 atoms, 672 k-points): 39 s on 4 vCPUs (Intel Xeon)."]}}